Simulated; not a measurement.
{"material": "Pbam PbZrO₃(001), distorted by relaxation, on Im-3m Fe(100)", "what": "A dielectric film's permittivity, and the inverse capacitance of its ideal interface, calculated in r²SCAN+rVV10", "check_against_measurements": "The interface capacitance from this method failed its check against measurements, so it is only an ideal, abrupt interface's and shouldn't be taken for a real device's. On six measured capacitors it did worse than guessing, being about 60 m²/F too low for two of amorphous Al₂O₃, for which sapphire stood in, and from 7 too low to 9 too high for the others. The permittivities were far better than guessing, but also missed the bars that were set beforehand: the static one through a few crystals with soft modes, and the electronic one narrowly.", "cell": {"method": "Both lattices are from r²SCAN+rVV10 in VASP, and the electrode is strained to fit the film. This is the pair's smallest fit, whose faces needn't be those that would grow. The learned potential PET-MAD, with D3's dispersion, relaxed 30 placings and chose the endings and how the two lie. The potential has no spin, so it held the electrode rigid, with stand-ins for any Fe or Co. r²SCAN+rVV10 in our DFT code then relaxed the stack to 0.01 eV/Å, within any symmetry that it nearly had, and with the electrode's last 3 Å held where that potential left it. In DFT the electrode started as a ferromagnet. It wasn't searched for unstable modes, and nothing tests whether the two would react.", "film": {"bulk_lattice_lengths_A": [5.88, 11.804, 8.193], "atoms": 120, "thickness_between_outer_atoms_A": 23.0, "plane_at_the_interface_before_relaxing": "4 Zr and 4 O"}, "electrode": {"bulk_lattice_lengths_A": [2.855, 2.855, 2.855], "atoms": 56, "thickness_between_outer_atoms_A": 8.3, "plane_at_the_interface_before_relaxing": "8 Fe", "strain_in_the_plane": "+3.4% and +3.0%"}, "shortest_distance_across": "1.93 Å, from the electrode's Fe to the film's O"}, "warnings": ["Some of these results are doubtful; see the notes after them."], "definitions": "The permittivity is along the film's normal. For a film of thickness t, 1/C per area is t/(ε ε₀) plus this one interface's inverse capacitance, and a capacitor's other interface adds its own. t counts from where the film would begin if all its atoms had the density of its middle, and each Å by which that plane is moved into the film adds 11.29/ε m²/F. A negative value only means that the film acts thinner than t. The added oxide thickness is the same quantity in Å of SiO₂. The electrode's imperfect screening is included. A small part of that, the Fermi level's rise within its bands, was worked out from its levels outside the program. Here t counts from 0.74 Å above the electrode's highest atom. Our DFT code's own output counts t from the input's dielectric_boundary, midway between the two sides, and lacks that small part, so it prints another value.", "with_relaxed_ions": {"method": "r²SCAN+rVV10, on 5×2 k-points with 0.15 eV of Gaussian smearing. A charged sheet over the film draws in 3×10¹² electrons per cm², and the values come from a straight line through the potential's change in the film. The ions relax in its field, at 0 K, with the film free along its normal and in shear but clamped in its plane. Constant forces cancel those that the first relaxation left.", "program": "Our DFT code (PAW, 500 eV)", "known_error": "The permittivity was a median of 4% from measurements at room temperature, on 39 crystals, but four of the five measured above 30 came out 18 to 110% too high. The inverse capacitance failed its check, and in trials on about 40 stacks a thicker film, a tighter relaxation or an electrode's finer k-mesh moved it by up to 0.8 m²/F, but for one that then fell into another structure.", "warnings": ["Some of these results are doubtful; see the notes after them."], "why_null": "The film is too thin or uneven for one permittivity, which varies by 30% in its middle.", "moment_of_the_cell_bohr_magnetons": 156.0, "errors_from_the_lines_bend_and_any_leak_alone": {"permittivity": 30.0, "inverse_capacitance_m2_per_F": 0.5}, "static_permittivity": null, "inverse_interface_capacitance_m2_per_F": -0.6, "added_oxide_thickness_A": -0.2, "notes_on_the_results": {"warnings": ["The gate stack's results may be inaccurate because the permittivity varies by 30.5% near the middle of the film. Use a thicker film of one material.", "So high a permittivity rests on a soft mode, and is very sensitive to the lattice and the temperature."]}}, "with_frozen_ions": {"method": "r²SCAN+rVV10, on 5×2 k-points with 0.15 eV of Gaussian smearing. A charged sheet over the film draws in 3×10¹² electrons per cm², and the values come from a straight line through the potential's change in the film. The ions are frozen.", "program": "Our DFT code (PAW, 500 eV)", "known_error": "The permittivity was 5% too high on average, against 36 measured crystals. This inverse capacitance wasn't compared with measurements. A k-mesh twice as fine moved it by up to 0.3 m²/F on ten electrodes. VASP repeated it within 0.5 on five of the six stacks that had a value in both codes.", "moment_of_the_cell_bohr_magnetons": 156.0, "errors_from_the_lines_bend_and_any_leak_alone": {"permittivity": 0.05, "inverse_capacitance_m2_per_F": 0.2}, "electronic_permittivity": 5.73, "inverse_interface_capacitance_m2_per_F": -1.3, "added_oxide_thickness_A": -0.5}, "bulk_crystal": {"method": "The dielectric response of the film's bulk crystal in r²SCAN+rVV10, along the film's normal, at 0 K and in a fixed cell", "program": "our DFT code", "known_error": "Against measurements, the electronic value was 5% too high on average (41 crystals). The static one was a median of 5% off (43), but up to 60% too high where a mode is soft, and over three times too high in rutile.", "warnings": ["Some of these results are doubtful; see the notes after them."], "pressure_at_this_lattice_GPa": -0.1, "static_permittivity": 89.1, "electronic_permittivity": 5.72, "notes_on_the_results": {"warnings": ["The static dielectric tensor may be off by 0.3% because a polar mode is soft. Rerun with .accuracy('high') and without any SCF tolerance, then compare the two tensors."]}}, "structure": {"about": "As relaxed above. The first 120 atoms are the film's.", "cell_in_the_plane_A": [[5.88, 0.0], [0.0, 11.804]], "symbols": "Pb Pb Pb Pb O O O O O O O O Zr Zr Zr Zr O O O O Pb Pb Pb Pb O O O O O O O O Zr Zr Zr Zr O O O O Pb Pb Pb Pb O O O O O O O O Zr Zr Zr Zr O O O O Pb Pb Pb Pb O O O O O O O O Zr Zr Zr Zr O O O O Pb Pb Pb Pb O O O O O O O O Zr Zr Zr Zr O O O O Pb Pb Pb Pb O O O O O O O O Zr Zr Zr Zr O O O O Fe Fe Fe Fe Fe Fe Fe Fe Fe Fe Fe Fe Fe Fe Fe Fe Fe Fe Fe Fe Fe Fe Fe Fe Fe Fe Fe Fe Fe Fe Fe Fe Fe Fe Fe Fe Fe Fe Fe Fe Fe Fe Fe Fe Fe Fe Fe Fe Fe Fe Fe Fe Fe Fe Fe Fe", "positions_A": "0.81 1.59 39.07; 4.76 10.05 38.74; 3.75 4.31 39.07; 1.82 7.65 38.74; 1.21 9.86 38.78; 4.59 2.26 38.61; 4.15 7.85 38.78; 1.65 3.64 38.61; 0.28 0.32 37.18; 3.22 5.58 37.18; 0.26 6.12 36.96; 3.20 11.58 36.96; 4.47 7.28 36.83; 1.41 4.41 36.69; 4.35 1.48 36.69; 1.53 10.42 36.83; 5.46 9.18 36.69; 0.02 3.02 36.18; 2.96 2.88 36.18; 2.52 8.52 36.69; 1.24 1.57 34.67; 4.60 10.27 34.70; 4.18 4.33 34.67; 1.66 7.44 34.70; 1.15 10.50 34.76; 4.70 0.98 34.69; 4.09 7.21 34.76; 1.75 4.92 34.69; 0.08 2.90 33.00; 5.60 9.05 32.80; 2.66 8.65 32.80; 3.02 3.00 33.00; 1.41 4.45 32.66; 4.44 7.36 32.67; 1.50 10.34 32.67; 4.35 1.45 32.66; 0.04 5.97 32.50; 2.98 -0.07 32.50; 0.03 0.03 32.28; 2.97 5.87 32.28; 1.16 1.45 30.52; 4.68 10.32 30.70; 4.10 4.45 30.52; 1.74 7.39 30.70; 1.30 9.96 30.60; 4.54 1.84 30.63; 4.24 7.74 30.60; 1.60 4.06 30.63; -0.05 -0.02 28.95; 2.89 5.92 28.95; -0.08 5.84 28.72; 2.86 0.06 28.72; 4.43 7.37 28.56; 1.40 4.44 28.57; 4.34 1.46 28.57; 1.49 10.34 28.56; 5.72 8.94 28.25; 0.23 2.76 28.39; 3.17 3.14 28.39; 2.78 8.76 28.25; 1.20 1.50 26.51; 4.63 10.26 26.52; 4.14 4.40 26.51; 1.69 7.45 26.52; 1.14 10.75 26.52; 4.69 1.20 26.51; 4.08 6.96 26.52; 1.75 4.70 26.51; 0.22 2.76 24.62; 5.72 8.94 24.81; 2.78 8.76 24.81; 3.16 3.14 24.62; 1.39 4.45 24.46; 4.43 7.38 24.48; 1.49 10.33 24.48; 4.33 1.45 24.46; -0.07 5.85 24.32; 2.87 0.05 24.32; -0.03 -0.01 24.09; 2.91 5.91 24.09; 1.15 1.46 22.52; 4.68 10.35 22.29; 4.09 4.44 22.52; 1.74 7.36 22.29; 1.32 9.97 22.44; 4.54 1.82 22.39; 4.26 7.74 22.44; 1.60 4.08 22.39; 0.08 0.06 20.73; 3.02 5.84 20.73; 0.17 6.08 20.40; 3.11 11.62 20.40; 4.45 7.38 20.39; 1.43 4.39 20.34; 4.37 1.51 20.34; 1.51 10.33 20.39; 5.54 9.13 20.24; 0.07 2.91 20.00; 3.01 2.99 20.00; 2.60 8.58 20.24; 1.20 1.56 18.14; 4.57 10.49 18.35; 4.14 4.34 18.14; 1.63 7.22 18.35; 1.16 10.54 18.34; 4.69 1.08 18.30; 4.10 7.17 18.34; 1.75 4.82 18.30; 0.05 2.90 16.40; 5.83 8.88 16.14; 2.89 8.82 16.14; 2.99 3.00 16.40; 1.45 4.46 16.15; 4.42 7.39 16.33; 1.48 10.31 16.33; 4.39 1.44 16.15; 5.86 5.93 16.18; 2.92 11.77 16.18; 5.91 11.79 16.10; 2.97 5.92 16.10; 0.00 5.90 6.00; 1.47 4.43 7.38; 0.00 5.90 8.76; 1.47 4.42 10.14; 0.00 5.88 11.52; 1.47 4.39 12.96; -0.03 5.90 14.20; 0.00 2.95 6.00; 1.47 1.47 7.38; 0.00 2.95 8.76; 1.47 1.48 10.13; 0.00 2.95 11.52; 1.48 1.50 12.88; 0.00 2.93 14.29; 0.00 11.80 6.00; 1.47 10.33 7.38; 0.00 11.80 8.76; 1.47 10.33 10.14; 0.00 11.82 11.52; 1.48 10.33 12.93; 0.03 11.81 14.17; 0.00 8.85 6.00; 1.47 7.38 7.38; 0.00 8.85 8.76; 1.47 7.37 10.14; 0.00 8.85 11.51; 1.47 7.37 12.86; -0.01 8.86 14.17; 2.94 5.90 6.00; 4.41 4.43 7.38; 2.94 5.90 8.76; 4.41 4.42 10.13; 2.94 5.88 11.52; 4.42 4.40 12.88; 2.97 5.90 14.17; 2.94 2.95 6.00; 4.41 1.47 7.38; 2.94 2.95 8.76; 4.41 1.48 10.14; 2.94 2.95 11.52; 4.41 1.51 12.96; 2.94 2.97 14.29; 2.94 11.80 6.00; 4.41 10.33 7.38; 2.94 11.80 8.76; 4.41 10.33 10.14; 2.94 11.82 11.52; 4.41 10.33 12.86; 2.91 11.81 14.20; 2.94 8.85 6.00; 4.41 7.38 7.38; 2.94 8.85 8.76; 4.41 7.37 10.14; 2.94 8.85 11.51; 4.42 7.37 12.93; 2.93 8.84 14.17"}, "notes_on_the_results": {"warnings": ["In the film's middle, bonds have changed by 0.06 Å rms and the spacing by +0.1%. So it is no longer quite the named crystal."]}, "run_times": ["structure search with the learned potential PET-MAD and D3 (176 atoms): 694 s on 16 vCPUs (AMD EPYC).", "r²SCAN+rVV10 relaxation of the stack in our DFT code (176 atoms): 1,605 s on 32 vCPUs (AMD EPYC).", "r²SCAN+rVV10 gating of the stack with frozen ions in our DFT code (176 atoms): 1,595 s on 60 vCPUs (Intel Xeon).", "r²SCAN+rVV10 gating of the stack with relaxed ions in our DFT code (176 atoms): 4,789 s on 60 vCPUs (Intel Xeon).", "r²SCAN+rVV10 dielectric response of the bulk crystal in our DFT code (40 atoms): 310 s on 32 vCPUs (AMD EPYC)."]}